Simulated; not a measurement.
{"molecule": "SiH2(SiMe3)", "what": "The cross section and rate for the ionisation of dihydrido(trimethylsilyl)silicon by electrons, with its polarisability, in the gas", "formula": "C3H11Si2", "ligands": {"SiMe3": "trimethylsilyl"}, "about": "Each species is calculated as one molecule in vacuum, in its lowest form found. Molecules are chosen to fill series, and some have never been made.", "series": ["The ions of MH2(SiMe3), in the gas", "The ions of Si(SiMe3)X2, in the gas", "The ions of SiH2X, in the gas"], "method": {"structure": "The lowest form found of the neutral, a doublet, from starts that the learned potential OrbMol-v2 proposed. It was relaxed in ωB97X-D3(BJ), in PySCF.", "cross_section": "The binary-encounter-Bethe (BEB) model of Kim and Rudd (Phys. Rev. A 50, 3954), a formula with no fitted constant, on the binding and kinetic energies of Hartree–Fock orbitals from PySCF 2.15.1. Those are in def2-TZVP. The level with the largest share (96%) of the orbital that ωB97X-D3(BJ)'s ion lacks is moved to ωB97M-V's vertical ionisation energy, as is any that lies above that, and the others keep Hartree–Fock's energies, which are often too deep. The rates depend strongly on those levels, so they're rougher than the peak. It's the total over all the ions that a collision gives, but leaves out excitation followed by autoionisation. Orbitals of like energies are listed together. Atoms beyond Ne have that basis uncontracted, and SBKJC core potentials, after Huo and Kim (Chem. Phys. Lett. 319, 576). Ionisation from those cores is left out.", "on_G₀W₀'s_levels": "The same sum, on ωB97X-D3(BJ)'s orbitals in that basis, with their binding energies from PySCF's G₀W₀ (density-fitted, by analytic continuation), and with no level moved. Each estimates a band of the photoelectron spectrum, without spin–orbit coupling, though beyond about 20 eV a real band often breaks up into satellites. Levels that DFT puts deeper than 40 eV only keep DFT's energies, and are marked so. A level's make-up is Löwdin's, in the free atoms' orbitals. Each spin has levels of its own, which only roughly stand for the ion's multiplets.", "dipole_and_polarisability": "ωB97M-V without its VV10 term, in PySCF, with all electrons in x2c-TZVPPall and diffuse functions. The polarisability is the electronic part alone, from the dipole in small static fields."}, "checks_against_measurements": ["On 13 measured peak cross sections of main-group molecules (etchants, CO2 and halides of Si, Ga, Ge and Sn), BEB on Hartree–Fock's levels is off by a mean of 1.54 Å² (20.6%), and it misses the limits that were set beforehand (20% in values, 50% in their differences, and 85% of those with the right sign). Its mean signed error is -9.8%, and its largest is 3.71 Å². Its differences between related molecules are 38% off, and 10 of the 11 that are clearly not zero have the right sign. On those 13, BEB on G₀W₀'s levels is off by 22.7%, and misses the limits too. On 7 more (alcohols, oxides of nitrogen and C2H2), which are too few to judge, the two are off by 12.5% and 20.6%, or 16.1% and 19.5% with a rough value for SiMe4.", "The rates, and the cross sections away from the peak, aren't checked.", "On 240 measured photoelectron bands up to 20 eV, of 50 small closed-shell molecules with no metal (matched in order), G₀W₀ is off by a mean of 0.24 eV (1.6%) and at most 1.0 eV, which passes the limit of 3% that was set beforehand. On 58 measured first bands of closed shells, many with heavy atoms, G₀W₀ is off by a mean of 0.15 eV (1.3%) and at most 0.5 eV, which passes the limit of 3% that was set beforehand. Radicals' aren't checked.", "On 16 measured polarisabilities (of hydrides, halides, three metallocenes and OsO4), ωB97M-V is off by a mean of 0.31 Å³ (3.6%), which passes the limit of 6% that was set beforehand, as do its trends. It had no case like this one, so this counts as unchecked."], "vertical_ionisation_energy_eV": {"ωB97M-V": 7.58, "PBE0-D3(BJ)": 7.76, "r²SCAN-D4": 7.85, "B2GP-PLYP-D3(BJ)": 7.65, "CCSD(T)": 7.72}, "Hartree–Fock_orbitals_[binding_eV,kinetic_eV,electrons]": [[8.4, 13.0, 1, "moved to the ionisation energy"], [10.4, 18.4, 1], [10.8, 17.9, 1], [11.9, 27.8, 4], [12.9, 15.1, 2], [14.6, 26.3, 3], [14.8, 25.5, 3], [15.4, 23.4, 6], [16.6, 17.9, 2], [18.5, 11.5, 1], [19.6, 9.6, 1], [25.2, 33.0, 4], [26.4, 28.0, 2], [304.9, 435.9, 6]], "BEB_cross_section_Å²": {"8 eV": 0.0883, "10 eV": 0.511, "12 eV": 1.11, "15 eV": 2.79, "20 eV": 6.73, "30 eV": 12.1, "50 eV": 15.9, "70 eV": 16.3, "100 eV": 15.4, "200 eV": 11.7, "500 eV": 6.64, "1000 eV": 3.97}, "its_peak": {"eV": 66, "Å²": 16.4}, "BEB_rate_coefficient_for_Maxwellian_electrons_m³_per_s": {"kT = 2 eV": {"value": 7.1e-16, "with_the_methods'_highest_and_lowest_ionisation_energies": [6.3e-16, 7.1e-16]}, "kT = 3 eV": {"value": 4.5e-15, "with_the_methods'_highest_and_lowest_ionisation_energies": [4.2e-15, 4.5e-15]}, "kT = 5 eV": {"value": 2.6e-14, "with_the_methods'_highest_and_lowest_ionisation_energies": [2.5e-14, 2.6e-14]}, "kT = 10 eV": {"value": 1.2e-13, "with_the_methods'_highest_and_lowest_ionisation_energies": [1.2e-13, 1.2e-13]}}, "on_G₀W₀'s_levels": {"G₀W₀_levels_[binding_eV,kinetic_eV,electrons,make-up]": [[7.9, 13.1, 1, "86% Si 3p"], [10.0, 18.7, 1, "57% Si 3p"], [10.3, 18.8, 1, "55% Si 3p, 20% H 1s"], [11.1, 28.3, 4, "66% C 2p"], [12.3, 15.5, 2, "56% H 1s, 36% Si 3p"], [13.8, 27.0, 3, "58% C 2p, 38% H 1s"], [14.0, 25.9, 3, "59% C 2p, 37% H 1s"], [14.5, 23.6, 6, "57% C 2p, 34% H 1s"], [15.4, 18.1, 2, "42% C 2p, 24% Si 3s"], [17.0, 11.1, 1, "49% Si 3s, 26% H 1s"], [17.5, 10.1, 1, "54% Si 3s, 26% H 1s"], [22.2, 33.9, 4, "52% C 2s, 37% H 1s"], [23.1, 27.9, 2, "48% C 2s, 32% H 1s"], [279.0, 435.5, 6, "99% C 1s", "DFT's"]], "BEB_cross_section_Å²": {"8 eV": 0.00982, "10 eV": 0.388, "12 eV": 1.23, "15 eV": 3.35, "20 eV": 7.89, "30 eV": 13.8, "50 eV": 17.7, "70 eV": 18.0, "100 eV": 16.9, "200 eV": 12.7, "500 eV": 7.16, "1000 eV": 4.27}, "its_peak": {"eV": 63, "Å²": 18.0}, "BEB_rate_coefficient_for_Maxwellian_electrons_m³_per_s": {"kT = 2 eV": 7.1e-16, "kT = 3 eV": 4.9e-15, "kT = 5 eV": 2.9e-14, "kT = 10 eV": 1.4e-13}, "agreement": "Its first level, at 7.95 eV, is 5% above ωB97M-V's vertical ionisation energy. Its peak is 10% above that on Hartree–Fock's levels, and its rate at kT = 3 eV is 10% above theirs."}, "in_ωB97M-V": {"dipole_moment_D": 1.34, "mean_polarisability_Å³": 15.2}, "atoms_in_ωB97X-D3(BJ)_Å": "Si 0.000 0.000 0.000; H 1.289 0.237 0.714; H 0.252 -0.956 -1.118; C -1.472 2.925 0.970; Si -1.177 1.919 -0.584; C -0.203 2.942 -1.821; C -2.809 1.400 -1.347; H -2.019 3.851 0.731; H -2.064 2.358 1.705; H -0.520 3.208 1.446; H -0.768 3.850 -2.093; H 0.766 3.257 -1.404; H -0.007 2.374 -2.743; H -2.650 0.777 -2.241; H -3.415 0.820 -0.633; H -3.391 2.286 -1.650", "run_times": ["ωB97X-D3(BJ) relaxations of a neutral species, with its vibrations, and its single points in four functionals and with spin–orbit coupling, and its ions at that structure, its Hartree–Fock orbitals and its dipole in small fields, in PySCF (16 atoms): 820 s on 4 vCPUs (AMD EPYC).", "ωB97X-D3(BJ) single points of a neutral and its cation, with the neutral's Hartree–Fock orbitals and G0W0 levels, in PySCF (16 atoms): 70 s on 4 vCPUs (AMD EPYC)."]}